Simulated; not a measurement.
{"formula": "C7H13NO2", "space_group": "P-1", "property": "electric field gradients and quadrupole couplings", "method": {"name": "r²SCAN+rVV10", "program": "dft", "known_error": "In our tests on 74 crystals, 83 quadrupole couplings of various elements lay typically 10% from the measured ones, and within 25% four times in five, though small ones can be far off."}, "notes": ["The gradients are for atoms at rest. Vzz is the tensor's principal value of largest size. A coupling is the size of eQVzz/h, for the isotope's tabulated quadrupole moment Q (Stone, IAEA, INDC(NDS)-0833, 2021). A site's number counts its element's sites in the structure's order.", "Our tests had no ²H, and no ¹⁴N in a molecule. Where water or a CH₃, NH₃ or NH₄ group turns, a measured coupling is an average, and can be far smaller.", "The remaining notes are on the crystal's structure and ground state.", "In a crystal of molecules, the gap in r²SCAN+rVV10 was typically 35 to 45% narrower than by G₀W₀ in our tests."], "caution": "Some of these results are doubtful; see the notes after them.", "structure": {"cell": {"a": 4.99, "b": 6.339, "c": 12.14, "alpha": 95.96, "beta": 102.92, "gamma": 111.12}, "sites": [["C", "2i", -0.0035, 0.3398, 0.2835], ["C", "2i", 0.0836, 0.7763, 0.8437], ["C", "2i", 0.1654, 0.6004, 0.2951], ["C", "2i", 0.1744, 0.244, 0.3693], ["C", "2i", 0.1829, 0.2838, 0.106], ["C", "2i", 0.3555, 0.5445, 0.1256], ["C", "2i", 0.4427, 0.6563, 0.2525], ["H", "2i", 0.0142, 0.6655, 0.2434], ["H", "2i", 0.0918, 0.6898, 0.4572], ["H", "2i", 0.1923, 0.9635, 0.8531], ["H", "2i", 0.1036, 0.2079, 0.0136], ["H", "2i", 0.211, 0.6884, 0.6923], ["H", "2i", 0.2502, 0.722, 0.8937], ["H", "2i", 0.2173, 0.6214, 0.0751], ["H", "2i", 0.3067, 0.9062, 0.4058], ["H", "2i", 0.3307, 0.205, 0.1467], ["H", "2i", 0.4477, 0.7195, 0.4633], ["H", "2i", 0.4061, 0.4081, 0.6953], ["H", "2i", 0.4445, 0.416, 0.9047], ["H", "2i", 0.4411, 0.1561, 0.7335], ["O", "2i", 0.1907, 0.2986, 0.4747], ["O", "2i", 0.2982, 0.1211, 0.3332], ["N", "2i", 0.2578, 0.7348, 0.4151]], "relaxed_in": "r²SCAN+rVV10", "starting_structure": "a measured one from the Crystallography Open Database"}, "values": {"sites": {"C1": {"Vzz_1e21_V_per_m2": -0.75, "asymmetry": 0.48}, "C2": {"Vzz_1e21_V_per_m2": 0.61, "asymmetry": 0.74}, "C3": {"Vzz_1e21_V_per_m2": 3.27, "asymmetry": 0.16}, "C4": {"Vzz_1e21_V_per_m2": 3.9, "asymmetry": 0.29}, "C5": {"Vzz_1e21_V_per_m2": -0.72, "asymmetry": 0.41}, "C6": {"Vzz_1e21_V_per_m2": 0.34, "asymmetry": 0.83}, "C7": {"Vzz_1e21_V_per_m2": 0.57, "asymmetry": 0.86}, "H1": {"Vzz_1e21_V_per_m2": 2.63, "asymmetry": 0.06, "isotope": "2H", "quadrupole_coupling_size_MHz": 0.182, "highest_NQR_line_MHz": 0.139}, "H2": {"Vzz_1e21_V_per_m2": 2.54, "asymmetry": 0.06, "isotope": "2H", "quadrupole_coupling_size_MHz": 0.175, "highest_NQR_line_MHz": 0.134}, "H3": {"Vzz_1e21_V_per_m2": 2.78, "asymmetry": 0.04, "isotope": "2H", "quadrupole_coupling_size_MHz": 0.192, "highest_NQR_line_MHz": 0.146}, "H4": {"Vzz_1e21_V_per_m2": 2.75, "asymmetry": 0.02, "isotope": "2H", "quadrupole_coupling_size_MHz": 0.19, "highest_NQR_line_MHz": 0.144}, "H5": {"Vzz_1e21_V_per_m2": 2.56, "asymmetry": 0.01, "isotope": "2H", "quadrupole_coupling_size_MHz": 0.177, "highest_NQR_line_MHz": 0.133}, "H6": {"Vzz_1e21_V_per_m2": 2.72, "asymmetry": 0.03, "isotope": "2H", "quadrupole_coupling_size_MHz": 0.188, "highest_NQR_line_MHz": 0.142}, "H7": {"Vzz_1e21_V_per_m2": 2.71, "asymmetry": 0.02, "isotope": "2H", "quadrupole_coupling_size_MHz": 0.187, "highest_NQR_line_MHz": 0.141}, "H8": {"Vzz_1e21_V_per_m2": 2.23, "asymmetry": 0.03, "isotope": "2H", "quadrupole_coupling_size_MHz": 0.154, "highest_NQR_line_MHz": 0.117}, "H9": {"Vzz_1e21_V_per_m2": 2.74, "asymmetry": 0.03, "isotope": "2H", "quadrupole_coupling_size_MHz": 0.189, "highest_NQR_line_MHz": 0.144}, "H10": {"Vzz_1e21_V_per_m2": 2.5, "asymmetry": 0.06, "isotope": "2H", "quadrupole_coupling_size_MHz": 0.173, "highest_NQR_line_MHz": 0.132}, "H11": {"Vzz_1e21_V_per_m2": 2.72, "asymmetry": 0.03, "isotope": "2H", "quadrupole_coupling_size_MHz": 0.188, "highest_NQR_line_MHz": 0.142}, "H12": {"Vzz_1e21_V_per_m2": 2.76, "asymmetry": 0.02, "isotope": "2H", "quadrupole_coupling_size_MHz": 0.191, "highest_NQR_line_MHz": 0.144}, "H13": {"Vzz_1e21_V_per_m2": 2.72, "asymmetry": 0.04, "isotope": "2H", "quadrupole_coupling_size_MHz": 0.188, "highest_NQR_line_MHz": 0.143}, "O1": {"Vzz_1e21_V_per_m2": -12.1, "asymmetry": 0.62, "isotope": "17O", "quadrupole_coupling_size_MHz": 7.48, "highest_NQR_line_MHz": 2.11}, "O2": {"Vzz_1e21_V_per_m2": -13.1, "asymmetry": 0.42, "isotope": "17O", "quadrupole_coupling_size_MHz": 8.12, "highest_NQR_line_MHz": 2.36}, "N": {"Vzz_1e21_V_per_m2": 2.56, "asymmetry": 0.26, "Vzz_axis": "towards a neighbouring C", "isotope": "14N", "quadrupole_coupling_size_MHz": 1.26, "highest_NQR_line_MHz": 1.03}}}, "ground_state": {"method": "r²SCAN+rVV10", "program": "dft", "energy_above_hull_meV_per_atom": 72, "magnetic_order": "none"}, "notes_on_the_results": {"notes": ["By Löwdin's projections, N's p orbital along the axis of Vzz holds 1.27 electrons, and the two across it 1.42 each on average. These counts move charge from anions to cations, so they compare only between sites with like neighbours, and to about 0.03 electron. In our tests an imbalance of under 0.2 electron followed the gradient poorly.", "Where the asymmetry is near 1, Vzz's sign and axis say little.", "The remaining notes are on the crystal's structure and ground state.", "Its volume ends 8% smaller than in the measured structure from which it began. The calculation leaves out thermal and zero-point expansion."]}, "run_times": {"this_property": ["r²SCAN+rVV10 single point with electric field gradients (46 atoms, 140 k-points): 24 s on 16 vCPUs (Intel Xeon).", "r²SCAN+rVV10 single point (46 atoms, 140 k-points): 37 s on 16 vCPUs (Intel Xeon).", "Together these used 16 vCPU-minutes."]}}